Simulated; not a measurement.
{"formula": "MoO3", "space_group": "R3c", "property": "quasiparticle band gap", "method": {"name": "G₀W₀ from r²SCAN, without phonons or spin–orbit coupling, but for the values that name the coupling", "program": "dft", "known_error": "In our tests on 47 oxides of early transition metals, G₀W₀ from r²SCAN was nearly always too wide: by 0.3 eV on average against ten band gaps, and by 1.2 against 37 edges of absorption. With Ti, V or Cr that is probably partly because our basis is incomplete."}, "notes": ["For the gap with spin–orbit coupling, each band edge is moved as the coupling moves it in r²SCAN.", "Excitons absorb light below this gap: by some tens of meV in a covalent semiconductor, by up to several tenths of an eV in an oxide, and by 1 to 4 eV where molecular ions or separate groups, such as NO₂⁻ or VO₄³⁻, hold them.", "The DFT code gives the quasiparticle levels, and our own scripts extrapolate them in plane waves and k-points and interpolate them onto a denser mesh of k-points.", "Coordinates of k are in the reciprocal axes of the conventional cell."], "caution": "The crystal's structure or ground state is in some doubt; see the notes after the results.", "structure": {"cell": {"a": 5.266, "c": 13.459}, "sites": [["Mo", "6a", 0, 0, 0], ["O", "18b", 0.0002, 0.4286, 0.2747]], "relaxed_in": "r²SCAN", "starting_structure": "a calculated one from the Alexandria database"}, "values": {"band_gap_eV": 3.95, "gap_type": "indirect", "valence_top_at": "Γ", "conduction_bottom_at": "near k = (0.32, 0, 0.3)", "least_direct_gap_eV": 4.06, "least_direct_gap_at": "near k = (0, 0.15, 0.21)", "numerical_error_eV": 0.07, "quasiparticle_weight_at_valence_top": 0.72, "quasiparticle_weight_at_conduction_bottom": 0.77, "gap_between_the_same_states_in_r²SCAN_eV": 2.76, "gap_between_the_same_states_with_bare_exchange_eV": 12.4, "band_gap_with_spin_orbit_eV": 3.87, "least_direct_gap_with_spin_orbit_eV": 4.01}, "measured": ["Measured on MoO3 (α, orthorhombic): band gap 3.0 eV (bulk, approximate value).", "Measured on MoO3 (orthorhombic alpha-MoO3, Pnma): band gap 3.2 eV.", "Measured on MoO3 (α): band gap 3.0 eV (approximate, reported values vary from 2.7 to 3.2 eV).", "Measured on MoO3 (orthorhombic alpha-MoO3, Pnma): smallest direct gap 3.2 eV (nanostructure, diffuse reflectance spectroscopy)."], "ground_state": {"method": "r²SCAN", "program": "dft", "energy_above_hull_meV_per_atom": 14, "band_gap_eV": 2.76, "magnetic_order": "none"}, "notes_on_the_results": {"notes": ["On 64 k-points, with the screening and the empty bands cut off at 100 eV, G₀W₀'s gap is an unconverged 3.88 eV. Extrapolating the mesh, from 32 and 64 points, changes that by −0.03 eV. Extrapolating the basis, by runs with harder PAW files and cutoffs of up to 260 eV on a coarser mesh, and by a remainder that is fitted to higher cutoffs in small cells, changes it by +0.10 eV. An edge lies between the mesh's points, where the correction is interpolated. The numerical error is about ±0.07 eV, mostly from the basis.", "The remaining notes are on the crystal's structure and ground state.", "The crystal's relaxation began in space group Cc with 8 atoms in the primitive cell, and ended within 0.03 Å of the higher symmetry of space group R3c.", "The crystal lies 14 meV per atom above another structure of this formula, one from the Materials Project in space group P2_1/c."]}, "run_times": {"this_property": ["G₀W₀@r²SCAN quasiparticle energies with their ground state, 6 runs (8 atoms): from 5 s (4 k-points, 277 bands, 100 eV screening cutoff) to 61 s (4×4×4 k-mesh, 277 bands, 100 eV screening cutoff) on 4 vCPUs (AMD EPYC), summing to 2.2 min.", "r²SCAN single point with band energies, 2 runs (8 atoms, 100 k-points): 5 s (bands at 3 k-points) and 6 s (bands at 16 k-points) on 4 vCPUs (AMD EPYC).", "r²SCAN+SOC single point with band energies (8 atoms, 100 k-points, with a search for the band edges over many further k-points): 11 s on 16 vCPUs (AMD EPYC).", "Together these used 12 vCPU-minutes."]}}